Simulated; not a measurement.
{"formula": "C10H10Cl2N2O4", "space_group": "P2_1/c", "property": "electric field gradients and quadrupole couplings", "method": {"name": "r²SCAN+rVV10", "program": "dft", "known_error": "In our tests on 74 crystals, 83 quadrupole couplings of various elements lay typically 10% from the measured ones, and within 25% four times in five, though small ones can be far off."}, "notes": ["The gradients are for atoms at rest. Vzz is the tensor's principal value of largest size. A coupling is the size of eQVzz/h, for the isotope's tabulated quadrupole moment Q (Stone, IAEA, INDC(NDS)-0833, 2021). A site's number counts its element's sites in the structure's order.", "Our tests had no ²H, and no ¹⁴N in a molecule. Where water or a CH₃, NH₃ or NH₄ group turns, a measured coupling is an average, and can be far smaller.", "The remaining notes are on the crystal's structure and ground state.", "In a crystal of molecules, the gap in r²SCAN+rVV10 was typically 35 to 45% narrower than by G₀W₀ in our tests."], "values": {"sites": {"C1": {"Vzz_1e21_V_per_m2": 3.46, "asymmetry": 0.67}, "C2": {"Vzz_1e21_V_per_m2": 1.55, "asymmetry": 0.24}, "C3": {"Vzz_1e21_V_per_m2": -2.61, "asymmetry": 0.41}, "C4": {"Vzz_1e21_V_per_m2": 2.98, "asymmetry": 0.3}, "C5": {"Vzz_1e21_V_per_m2": 3.51, "asymmetry": 0.36}, "H1": {"Vzz_1e21_V_per_m2": 2.92, "asymmetry": 0.09, "isotope": "2H", "quadrupole_coupling_size_MHz": 0.202, "highest_NQR_line_MHz": 0.156}, "H2": {"Vzz_1e21_V_per_m2": 2.63, "asymmetry": 0.06, "isotope": "2H", "quadrupole_coupling_size_MHz": 0.182, "highest_NQR_line_MHz": 0.139}, "H3": {"Vzz_1e21_V_per_m2": 2.67, "asymmetry": 0.16, "isotope": "2H", "quadrupole_coupling_size_MHz": 0.184, "highest_NQR_line_MHz": 0.146}, "H4": {"Vzz_1e21_V_per_m2": 3.15, "asymmetry": 0.18, "isotope": "2H", "quadrupole_coupling_size_MHz": 0.218, "highest_NQR_line_MHz": 0.173}, "H5": {"Vzz_1e21_V_per_m2": 2.59, "asymmetry": 0.05, "isotope": "2H", "quadrupole_coupling_size_MHz": 0.179, "highest_NQR_line_MHz": 0.136}, "O1": {"Vzz_1e21_V_per_m2": 15.1, "asymmetry": 0.71, "isotope": "17O", "quadrupole_coupling_size_MHz": 9.33, "highest_NQR_line_MHz": 2.59}, "O2": {"Vzz_1e21_V_per_m2": -13.0, "asymmetry": 0.69, "isotope": "17O", "quadrupole_coupling_size_MHz": 8.05, "highest_NQR_line_MHz": 2.24}, "N": {"Vzz_1e21_V_per_m2": -7.49, "asymmetry": 0.34, "isotope": "14N", "quadrupole_coupling_size_MHz": 3.7, "highest_NQR_line_MHz": 3.09}, "Cl": {"Vzz_1e21_V_per_m2": 34.8, "asymmetry": 0.06, "Vzz_axis": "towards a neighbouring C", "isotope": "35Cl", "quadrupole_coupling_size_MHz": 68.8, "highest_NQR_line_MHz": 34.4}}}, "structure": {"cell": {"a": 8.805, "b": 5.084, "c": 12.632, "beta": 112.86}, "sites": [["C", "4e", 0.0237, 0.197, 0.434], ["C", "4e", 0.1185, 0.5465, 0.109], ["C", "4e", 0.144, 0.1564, 0.5438], ["C", "4e", 0.3727, 0.5995, 0.8951], ["C", "4e", 0.4694, 0.1439, 0.3953], ["H", "4e", 0.2104, 0.5828, 0.194], ["H", "4e", 0.242, 0.5466, 0.8584], ["H", "4e", 0.3362, 0.203, 0.1681], ["H", "4e", 0.3478, 0.6177, 0.5117], ["H", "4e", 0.3946, 0.7381, 0.8361], ["O", "4e", 0.2784, 0.187, 0.0829], ["O", "4e", 0.4403, 0.2333, 0.8043], ["N", "4e", 0.4141, 0.722, 0.0063], ["Cl", "4e", 0.0536, 0.0562, 0.8494]], "relaxed_in": "r²SCAN+rVV10", "starting_structure": "a measured one from the Crystallography Open Database"}, "ground_state": {"method": "r²SCAN+rVV10", "program": "dft", "energy_above_hull_meV_per_atom": 241, "magnetic_order": "none"}, "notes_on_the_results": {"notes": ["Among the atoms of Cl, Vzz lies along 2 different directions.", "By Löwdin's projections, Cl's p orbital along the axis of Vzz holds 1.28 electrons, and the two across it 1.93 each on average. These counts move charge from anions to cations, so they compare only between sites with like neighbours, and to about 0.03 electron. In our tests such counts followed large changes of a gradient, but not always those of about 10%."]}, "run_times": {"this_property": ["r²SCAN+rVV10 single point with electric field gradients (56 atoms, 80 k-points): 20 s on 16 vCPUs (AMD EPYC).", "r²SCAN+rVV10 single point (56 atoms, 80 k-points): 25 s on 16 vCPUs (AMD EPYC).", "Together these used 12 vCPU-minutes."]}}